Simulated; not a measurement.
{"formula": "CsYCdSe3", "space_group": "Cmcm", "property": "point defect", "of": {"defect": "Co on Y's site"}, "method": {"name": "DD-RSH-CAM supercell at one k-point, with the atoms held where r²SCAN+rVV10 left them after a search in PBEsol, and corrected for its size", "program": "VASP 6.6.1, with our DFT code for the band gap and the permittivities, and pydefect 0.10.1 for the correction", "known_error": "Only four levels of V to Ni in semiconductors were checked, which were 0.5 eV from measured ones on average and up to 1.2."}, "notes": ["Charges from +4 to −2 were calculated, in a supercell of 48 atoms whose images lie 10.2 Å apart. There, at one mean-value k-point, away from Γ, VASP relaxed 38 defect structures with PBEsol, and then, with r²SCAN+rVV10, the best at each charge that the defect held. A relaxation stops, often at its first step in the second functional, once it is predicted to gain under 4 meV more in the first or 8 meV in the second, and that gain is counted. One that runs out of steps may have up to 50 meV left. The size correction (after Kumagai and Oba) uses a static permittivity of 7.0 to 13.3 by axis.", "VASP then ran DD-RSH-CAM on six of the defect's structures and on the perfect cell, with the atoms held. Those are the states that were stable in r²SCAN or might become so, with any other spin that lay lowest in PBEsol but that neither of the two could hold, and the hybrid hasn't tested any other charge. The valence-band top is the perfect cell's highest level, moved by r²SCAN's step from its k-point to the true top, and the gap of 3.8 eV is DD-RSH-CAM's by our DFT code. DD-RSH-CAM's share of exact exchange falls from 100% at short range to 20% at long range, which is the inverse of the crystal's electronic permittivity, and is half way between at 0.4 Å.", "Where Co has a partly filled d or f shell, its levels are less sure, since its structures and spins come from semilocal functionals, and a hybrid too can misplace such a shell.", "An electron that might trap itself beside it wasn't sought. Only the nearest neighbours are listed, so longer bonds may be left out.", "The remaining notes are on the crystal's structure and ground state.", "The gap in r²SCAN+rVV10 is typically 20 to 30% too narrow, by our tests."], "caution": "Some of these results are doubtful; see the notes after them.", "structure": {"cell": {"a": 4.247, "b": 15.82, "c": 11.094}, "sites": [["Cs", "4c", 0, 0.2571, 0.25], ["Y", "4a", 0, 0, 0], ["Cd", "4c", 0, 0.5431, 0.25], ["Se", "4c", 0, 0.9407, 0.25], ["Se", "8f", 0, 0.379, 0.5444]], "relaxed_in": "r²SCAN+rVV10", "starting_structure": "a measured one from the Crystallography Open Database"}, "values": {"host_band_gap_eV": 3.78, "stable_charges": [2, 0, -1], "transition_levels": [{"charges": "+2/0", "above_valence_band_eV": 0.47, "below_conduction_band_eV": 3.31}, {"charges": "0/-1", "above_valence_band_eV": 0.72, "below_conduction_band_eV": 3.05}]}, "ground_state": {"method": "r²SCAN+rVV10", "program": "our DFT code", "energy_above_hull_meV_per_atom": 0, "magnetic_order": "none"}, "notes_on_the_results": {"notes": ["As the Fermi level rises through the gap, the defect's charge goes from +2 to 0, then −1. (+2/0) lies 0.47 eV above the valence-band top and 3.31 eV below the conduction-band bottom. It takes more than one electron at once (negative U), and there the charge +1 lies 0.37 eV higher. (0/−1) lies 0.72 eV above the valence-band top and 3.05 eV below the conduction-band bottom.", "Counting from the valence-band top, the study from r²SCAN+rVV10's energies, in HSE06's gap of 3.1 eV, has (+2/0) at 0.16 eV; (0/−1) at 1.01 eV; (−1/−2) at 2.50 eV. That puts (+2/0) 2.98 eV, (0/−1) 2.13 eV and (−1/−2) 0.63 eV below HSE06's conduction-band bottom.", "At a charge of 0, with two unpaired electrons and 81% of the atoms' spin on one Co, it has 6 Se at 2.49 to 3.09 Å, where Y had 6 Se at 2.90 to 2.93 Å. At a charge of −1, with three unpaired electrons and 97% of the atoms' spin on one Co, it has 6 Se at 2.67 to 3.05 Å, where Y had 6 Se at 2.90 to 2.93 Å. At a charge of +2, with four unpaired electrons and 80% of the atoms' spin on one Co, it has 5 Se at 2.38 to 2.72 Å, where Y had 6 Se at 2.90 to 2.93 Å (of which 1 Se is now 3.77 Å away), and lies 0.8 Å off the site, and 2 Se atoms have moved 0.9 Å towards the defect's site, and two Se have formed a bond of 2.39 Å.", "At a charge of +1, DD-RSH-CAM leaves a force of 1.0 eV/Å, net of any in the perfect cell, on an atom of a localised state that misses being stable by 0.37 eV, so that state might gain up to some tenths of an eV by relaxing."]}, "run_times": {"this_property": ["Our DFT code, r²SCAN DFPT permittivity and Born charges with their ground state (12 atoms, 40 k-points, further k-points of its own for the field's response): 32 s on 16 vCPUs (AMD EPYC).", "Our DFT code, RPA@r²SCAN dielectric matrix at one q-point with its ground state (12 atoms, 3 k-points, 1,555 empty bands, 150 eV screening cutoff): 29 s on 16 vCPUs (AMD EPYC).", "Our DFT code, DD-RSH-CAM single point (12 atoms, 24 k-points): 56 s on 16 vCPUs (AMD EPYC).", "Our DFT code, DD-RSH-CAM's screened stand-in single point with band energies (12 atoms, 24 k-points, bands at 1 k-point): 69 s on 16 vCPUs (AMD EPYC).", "Our DFT code, r²SCAN single point, 2 runs (12 atoms): 15 s (24 k-points) and 19 s (120 k-points) on 4 vCPUs (AMD EPYC).", "Our DFT code, r²SCAN single point with band energies (12 atoms, 24 k-points, bands at 49 k-points): 9 s on 16 vCPUs (Intel Xeon).", "Our DFT code, r²SCAN single point with band energies (12 atoms, 24 k-points, bands at 8 k-points): 12 s on 4 vCPUs (AMD EPYC).", "Our DFT code, HSE06 single point with band energies (12 atoms, 24 k-points, bands at 1 k-point): 77 s on 16 vCPUs (AMD EPYC).", "Our DFT code, r²SCAN single point with band energies (12 atoms, 81 k-points, bands at 4 k-points): 21 s on 4 vCPUs (Intel Xeon).", "Our DFT code, r²SCAN DFPT Γ-point phonons, permittivity and Born charges with their ground state (12 atoms, 40 k-points, further k-points of its own for the field's response): 59 s on 16 vCPUs (AMD EPYC).", "pydefect, finite-size charge corrections, 51 runs: 1 to 4 s each on 4 vCPUs, summing to 1.9 min.", "Its runs, timed or not, include those on the perfect crystal, and the semilocal search for the defect's structures."]}}